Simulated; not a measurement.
{"formula": "C8H20F6N4O6PRh2", "space_group": "P-1", "property": "electric field gradients and quadrupole couplings", "method": {"name": "r²SCAN+rVV10", "program": "dft", "known_error": "In our tests on 74 crystals, none a known magnet or with a U, 83 quadrupole couplings lay typically 10% from the measured ones, but small ones can be far off, and in four salts with nearly degenerate d orbitals Fe's Mössbauer splittings were mostly 1.6 to 3 times too large."}, "notes": ["The gradients are for atoms at rest. Vzz is the tensor's principal value of largest size. A coupling is the size of eQVzz/h, for the isotope's tabulated quadrupole moment Q (Stone, IAEA, INDC(NDS)-0833, 2021). A site's number counts its element's sites in the structure's order.", "The gradients are those of the magnetic state, whose order, uneven filling of the orbitals or slight distortion can give a site a gradient or an asymmetry that the structure's symmetry forbids. Where it makes a site's atoms differ, the largest is given. An NQR line leaves out the hyperfine field of that order, which would split it.", "Our tests had no ²H, and no ¹⁴N in a molecule. Where water or a CH₃, NH₃ or NH₄ group turns, a measured coupling is an average, and can be far smaller.", "The remaining notes are on the crystal's structure and ground state.", "r²SCAN+rVV10 can choose the wrong magnetic order, or give one to a crystal that really has none."], "caution": "The crystal's structure or ground state is in some doubt; see the notes after the results.", "structure": {"cell": {"a": 6.549, "b": 7.623, "c": 9.476, "alpha": 91.48, "beta": 92.31, "gamma": 110.44}, "sites": [["N", "2i", 0.1103, 0.6566, 0.7092], ["N", "2i", 0.3119, 0.5843, 0.3856], ["H", "2i", 0.1077, 0.7497, 0.7868], ["H", "2i", 0.1958, 0.045, 0.4169], ["H", "2i", 0.2108, 0.165, 0.2872], ["H", "2i", 0.2463, 0.4722, 0.9502], ["H", "2i", 0.3792, 0.7172, 0.9328], ["H", "2i", 0.3729, 0.153, 0.7176], ["H", "2i", 0.4478, 0.5623, 0.3526], ["H", "2i", 0.4261, 0.9266, 0.2048], ["H", "2i", 0.4394, 0.97, 0.6329], ["H", "2i", 0.5009, 0.5552, 0.8732], ["Rh", "2i", 0.0749, 0.3824, 0.4672], ["C", "2i", 0.231, 0.5563, 0.7413], ["C", "2i", 0.3189, 0.7573, 0.3793], ["C", "2i", 0.3477, 0.5792, 0.883], ["C", "2i", 0.4957, 0.8984, 0.3049], ["P", "1a", 0, 0, 0], ["O", "2i", 0.1715, 0.8111, 0.4334], ["O", "2i", 0.2331, 0.1757, 0.3891], ["O", "2i", 0.2506, 0.4312, 0.6551], ["F", "2i", 0.015, 0.1214, 0.8622], ["F", "2i", 0.1428, 0.1894, 0.0936], ["F", "2i", 0.2218, 0.9662, 0.9616]], "relaxed_in": "r²SCAN+rVV10", "starting_structure": "a measured one from the Crystallography Open Database"}, "values": {"sites": {"N1": {"Vzz_1e21_V_per_m2": 3.25, "asymmetry": 0.63, "Vzz_axis": "at 35° to the line to its nearest atom, an H", "isotope": "14N", "quadrupole_coupling_size_MHz": 1.61, "highest_NQR_line_MHz": 1.46}, "N2": {"Vzz_1e21_V_per_m2": 2.83, "asymmetry": 0.59, "Vzz_axis": "at 40° to the line to its nearest atom, an H", "isotope": "14N", "quadrupole_coupling_size_MHz": 1.4, "highest_NQR_line_MHz": 1.25}, "H1": {"Vzz_1e21_V_per_m2": 3.54, "asymmetry": 0.12, "isotope": "2H", "quadrupole_coupling_size_MHz": 0.245, "highest_NQR_line_MHz": 0.191}, "H2": {"Vzz_1e21_V_per_m2": 3.26, "asymmetry": 0.12, "isotope": "2H", "quadrupole_coupling_size_MHz": 0.225, "highest_NQR_line_MHz": 0.176}, "H3": {"Vzz_1e21_V_per_m2": 4.04, "asymmetry": 0.11, "isotope": "2H", "quadrupole_coupling_size_MHz": 0.279, "highest_NQR_line_MHz": 0.217}, "H4": {"Vzz_1e21_V_per_m2": 2.75, "asymmetry": 0.03, "isotope": "2H", "quadrupole_coupling_size_MHz": 0.19, "highest_NQR_line_MHz": 0.144}, "H5": {"Vzz_1e21_V_per_m2": 2.78, "asymmetry": 0.04, "isotope": "2H", "quadrupole_coupling_size_MHz": 0.192, "highest_NQR_line_MHz": 0.146}, "H6": {"Vzz_1e21_V_per_m2": 2.74, "asymmetry": 0.05, "isotope": "2H", "quadrupole_coupling_size_MHz": 0.189, "highest_NQR_line_MHz": 0.144}, "H7": {"Vzz_1e21_V_per_m2": 3.24, "asymmetry": 0.12, "isotope": "2H", "quadrupole_coupling_size_MHz": 0.224, "highest_NQR_line_MHz": 0.174}, "H8": {"Vzz_1e21_V_per_m2": 2.75, "asymmetry": 0.02, "isotope": "2H", "quadrupole_coupling_size_MHz": 0.19, "highest_NQR_line_MHz": 0.144}, "H9": {"Vzz_1e21_V_per_m2": 2.79, "asymmetry": 0.04, "isotope": "2H", "quadrupole_coupling_size_MHz": 0.193, "highest_NQR_line_MHz": 0.147}, "H10": {"Vzz_1e21_V_per_m2": 2.84, "asymmetry": 0.05, "isotope": "2H", "quadrupole_coupling_size_MHz": 0.196, "highest_NQR_line_MHz": 0.15}, "Rh": {"Vzz_1e21_V_per_m2": -5.32, "asymmetry": 0.17}, "C1": {"Vzz_1e21_V_per_m2": 3.33, "asymmetry": 0.64}, "C2": {"Vzz_1e21_V_per_m2": 3.29, "asymmetry": 0.75}, "C3": {"Vzz_1e21_V_per_m2": 0.97, "asymmetry": 0.24}, "C4": {"Vzz_1e21_V_per_m2": 1.09, "asymmetry": 0.46}, "P": {"Vzz_1e21_V_per_m2": 1.53, "asymmetry": 0.58}, "O1": {"Vzz_1e21_V_per_m2": 11.0, "asymmetry": 0.36, "isotope": "17O", "quadrupole_coupling_size_MHz": 6.79, "highest_NQR_line_MHz": 1.99}, "O2": {"Vzz_1e21_V_per_m2": -13.6, "asymmetry": 0.72, "isotope": "17O", "quadrupole_coupling_size_MHz": 8.44, "highest_NQR_line_MHz": 2.34}, "O3": {"Vzz_1e21_V_per_m2": 10.6, "asymmetry": 0.54, "isotope": "17O", "quadrupole_coupling_size_MHz": 6.59, "highest_NQR_line_MHz": 1.88}, "F1": {"Vzz_1e21_V_per_m2": 19.1, "asymmetry": 0.05}, "F2": {"Vzz_1e21_V_per_m2": 18.3, "asymmetry": 0.06}, "F3": {"Vzz_1e21_V_per_m2": 19.0, "asymmetry": 0.08}}}, "ground_state": {"method": "r²SCAN+rVV10", "program": "dft", "energy_above_hull_meV_per_atom": 139, "magnetic_order": "ferromagnetic", "kind_of_order_is_decided_in_this_method": false}, "notes_on_the_results": {"notes": ["By Löwdin's projections, N1's p orbital along the axis of Vzz holds 1.24 electrons, and the two across it 1.45 each on average; N2's p orbital along the axis of Vzz holds 1.24 electrons, and the two across it 1.44 each on average. These counts move charge from anions to cations, so they compare only between sites with like neighbours, and to about 0.03 electron. In our tests such counts followed large changes of a gradient, but not always those of about 10%.", "The remaining notes are on the crystal's structure and ground state.", "The magnetic order is undecided, since the lowest states are too close to rank with confidence.", "Where a spin is spread over several atoms, as here, the gap in r²SCAN+rVV10 was typically about half of HSE06's in our tests."]}, "run_times": {"this_property": ["r²SCAN+rVV10 single point with electric field gradients (47 atoms, 96 k-points, spin-polarised): 71 s on 16 vCPUs (AMD EPYC).", "r²SCAN+rVV10 single point (47 atoms, 96 k-points, spin-polarised): 71 s on 16 vCPUs (AMD EPYC).", "Together these used 38 vCPU-minutes."]}}